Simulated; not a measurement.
{"formula": "MgMn2Te4", "space_group": "Fd-3m", "property": "phonon spectrum", "method": {"name": "harmonic phonons by finite displacements in r²SCAN+rVV10", "program": "The DFT code for the forces and phonopy 4.13 for the interpolation, with our own scripts for the force constants and sums", "known_error": "In our tests on crystals that r²SCAN makes magnetic metals, the highest optical frequency at Γ, without any longitudinal shift, was typically 4% from the measured one and at worst 19% (12 crystals), but it gave a stable ferromagnet (hcp Co) a large imaginary mode in two programs."}, "notes": ["The force constants are from frozen waves at 3 distinct wavevectors, on a superlattice that is at least 16 Å across.", "The electrons are smeared by 0.15 eV, which weakens any anomaly that comes from the Fermi surface.", "The sums over the modes are given whether or not the crystal survives to each temperature, and leave out anharmonicity, thermal expansion, the electrons' part and the spins' part.", "The k-points can move a metal's low modes far: in our tests a denser mesh raised one by half in one metal, and made a large imaginary one real in another.", "An instability that the Fermi surface causes between the calculated wavevectors could be missed, as could a weak one to a uniform strain.", "The Debye temperature is that of a Debye spectrum with the same mean frequency, and can lie far from the usual one, which rests on the sound waves.", "The dispersion's lines are in the reciprocal axes of the conventional cell, and run from Γ up to the wave that doubles the primitive cell. A point with * is interpolated, which is least sure for the lowest branches, and can make a real mode imaginary.", "The values leave out spin–orbit coupling.", "The remaining notes are on the crystal's structure and ground state.", "r²SCAN+rVV10 can give a metal moments that are too large, or that the real one lacks, and can choose the wrong order."], "caution": "The crystal's structure or ground state is in some doubt; see the notes after the results.", "structure": {"origin_choice": 2, "cell": {"a": 11.702}, "sites": [["Mg", "8a", 0.125, 0.125, 0.125], ["Mn", "16d", 0.5, 0.5, 0.5], ["Te", "32e", 0.2607, 0.2607, 0.2607]], "relaxed_in": "r²SCAN+rVV10", "starting_structure": "a calculated one from the Open Quantum Materials Database"}, "values": {"has_imaginary_modes": false, "highest_frequency_cm-1": 252, "optical_frequencies_at_gamma_cm-1": [48, 48, 48, 58, 58, 58, 66, 66, 66, 67, 67, 67, 81, 81, 82, 82, 107, 107, 107, 134, 153, 160, 160, 164, 164, 164, 182, 182, 182, 198, 198, 198, 212, 248, 248, 248, 250, 250, 250], "frequencies_at_zone_boundary_cm-1": {"L": [27, 27, 40, 40, 40, 64, 64, 69, 69, 71, 72, 76, 78, 78, 83, 87, 87, 87, 87, 94, 94, 101, 117, 124, 161, 161, 161, 169, 169, 175, 175, 190, 190, 195, 198, 199, 248, 248, 250, 250, 252, 252], "X": [37, 37, 44, 44, 65, 65, 65, 65, 68, 68, 73, 73, 81, 81, 82, 82, 84, 84, 91, 91, 95, 95, 120, 120, 159, 159, 166, 166, 175, 175, 182, 182, 187, 187, 198, 198, 248, 248, 250, 250, 251, 251]}, "dispersion_cm-1": {"(ζ, 0, 0)": {"ζ = 0": [0, 0, 0, 48, 48, 48, 58, 58, 58, 66, 66, 66, 67, 67, 67, 81, 81, 82, 82, 107, 107, 107, 134, 153, 160, 160, 164, 164, 164, 182, 182, 182, 198, 198, 198, 212, 248, 248, 248, 250, 250, 250], "ζ = 1/2*": [26, 26, 42, 44, 44, 54, 60, 60, 67, 68, 68, 68, 70, 79, 79, 81, 82, 85, 89, 98, 98, 104, 128, 135, 159, 162, 163, 165, 165, 182, 182, 186, 193, 193, 196, 206, 248, 248, 248, 249, 251, 251], "ζ = 1": [37, 37, 44, 44, 65, 65, 65, 65, 68, 68, 73, 73, 81, 81, 82, 82, 84, 84, 91, 91, 95, 95, 120, 120, 159, 159, 166, 166, 175, 175, 182, 182, 187, 187, 198, 198, 248, 248, 250, 250, 251, 251]}, "(ζ, ζ, 0)": {"ζ = 0": [0, 0, 0, 48, 48, 48, 58, 58, 58, 66, 66, 66, 67, 67, 67, 81, 81, 82, 82, 107, 107, 107, 134, 153, 160, 160, 164, 164, 164, 182, 182, 182, 198, 198, 198, 212, 248, 248, 248, 250, 250, 250], "ζ = 1/2*": [25, 37, 42, 45, 46, 56, 63, 64, 64, 70, 73, 77, 77, 81, 82, 85, 87, 87, 89, 95, 96, 97, 123, 123, 160, 161, 161, 166, 169, 175, 180, 190, 191, 191, 196, 202, 248, 248, 249, 251, 251, 251], "ζ = 1": [37, 37, 44, 44, 65, 65, 65, 65, 68, 68, 73, 73, 81, 81, 82, 82, 84, 84, 91, 91, 95, 95, 120, 120, 159, 159, 166, 166, 175, 175, 182, 182, 187, 187, 198, 198, 248, 248, 250, 250, 251, 251]}, "(ζ, ζ, ζ)": {"ζ = 0": [0, 0, 0, 48, 48, 48, 58, 58, 58, 66, 66, 66, 67, 67, 67, 81, 81, 82, 82, 107, 107, 107, 134, 153, 160, 160, 164, 164, 164, 182, 182, 182, 198, 198, 198, 212, 248, 248, 248, 250, 250, 250], "ζ = 1/4*": [18, 18, 42, 43, 45, 45, 61, 61, 66, 66, 68, 72, 72, 72, 76, 83, 83, 86, 86, 101, 102, 102, 129, 138, 160, 160, 162, 165, 165, 180, 180, 189, 194, 194, 197, 207, 248, 248, 248, 251, 251, 251], "ζ = 1/2": [27, 27, 40, 40, 40, 64, 64, 69, 69, 71, 72, 76, 78, 78, 83, 87, 87, 87, 87, 94, 94, 101, 117, 124, 161, 161, 161, 169, 169, 175, 175, 190, 190, 195, 198, 199, 248, 248, 250, 250, 252, 252]}}, "density_of_states": {"bin_width_cm-1": 20, "percent_of_modes": [0, 4, 10, 17, 18, 4, 3, 2, 13, 12, 1, 0, 14]}, "mean_frequency_cm-1": 129, "mean_frequency_by_element_cm-1": {"Mg": 227, "Mn": 157, "Te": 91}, "debye_temperature_of_the_mean_frequency_K": 248, "widest_gap_cm-1": 35, "branch_groups": [{"branches": 22, "range_cm-1": [0, 107], "kinetic_energy_percent": {"Te": 87}}, {"branches": 2, "range_cm-1": [114, 153], "kinetic_energy_percent": {"Te": 86, "Mn": 13}}, {"branches": 12, "range_cm-1": [159, 212], "kinetic_energy_percent": {"Mn": 80, "Te": 19}}, {"branches": 6, "range_cm-1": [247, 252], "kinetic_energy_percent": {"Mg": 86, "Te": 14}}], "zero_point_energy_meV_per_atom": 24.0, "vibrational_free_energy_meV_per_atom": {"50 K": 23, "100 K": 16, "200 K": -10, "298 K": -48, "600 K": -207, "1000 K": -478}, "vibrational_entropy_J_per_K_mol_atoms": {"50 K": 7.2, "100 K": 17.5, "200 K": 32.1, "298 K": 41.4, "600 K": 58.5, "1000 K": 71.2}, "isochoric_heat_capacity_J_per_K_mol_atoms": {"50 K": 11.1, "100 K": 18.4, "200 K": 22.8, "298 K": 23.9, "600 K": 24.7, "1000 K": 24.9}, "isochoric_specific_heat_at_298_K_J_per_g_K": 0.26, "mean_on_site_force_constant_N_per_m": {"Mg": 79, "Mn": 87, "Te": 80}, "rms_displacement_along_one_axis_at_298_K_Å": {"Mg": 0.129, "Mn": 0.123, "Te": 0.123}, "rms_displacement_along_one_axis_at_0_K_Å": {"Mg": 0.062, "Mn": 0.05, "Te": 0.043}}, "ground_state": {"method": "r²SCAN+rVV10", "program": "dft", "energy_above_hull_meV_per_atom": 67, "magnetic_order": "ferromagnetic"}, "notes_on_the_results": {"notes": ["The zone's boundary is listed only where a wave doubles the cell. The softest mode there has 80% of its kinetic energy on Te and 18% on Mn, and moves the atoms mostly across the wavevector.", "The forces are those of its calculated ferromagnetic order at 0 K.", "The remaining notes are on the crystal's structure and ground state.", "The Mn ions lie on a symmetry axis and, by a rough count from the net moment, may have their d level partly filled, and no run started from a Jahn–Teller distortion that alternates from ion to ion. So r²SCAN+rVV10 could have missed a gap that needs such a distortion, or an order of the orbitals or charges."]}, "run_times": {"this_property": ["r²SCAN+rVV10 single point (14 atoms, 128 k-points, spin-polarised): 76 s on 4 vCPUs (Intel Xeon).", "r²SCAN+rVV10 single point, 14 runs (spin-polarised): from 44 s (14 atoms, 128 k-points) to 4.2 min (28 atoms, 64 k-points) on 16 vCPUs, summing to 31 min.", "phonopy, phonon spectrum and thermal properties from given force constants (14 atoms): 2 s on 4 vCPUs (AMD EPYC).", "phonopy, phonon density of states from given force constants (14 atoms): 1 s on 4 vCPUs (AMD EPYC).", "phonopy, phonon dispersion from given force constants (14 atoms): 2 s on 4 vCPUs (AMD EPYC).", "Together these used 8.3 vCPU-hours."]}}